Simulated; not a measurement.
{"formula": "Cs2(NO2)(NO3)", "space_group": "Ima2", "property": "Bader charges", "method": {"name": "r²SCAN, with Bader's analysis of the density", "program": "our DFT code", "known_error": "In our tests on over 100 crystals, our DFT code's and VASP's mean charges of an element differed by 0.01 e in the median, and by about 0.3 e at most, in perchlorates, where our DFT code's match a calculation with all the electrons."}, "notes": ["Sites are numbered by element in the order of the structure's list, and are given only where an element's atoms differ by 0.05 e or more.", "A Bader charge is not an oxidation state: in a salt it's usually smaller, and in an alloy it also counts how the atoms share the space.", "Our own script averages the atoms' charges, and gives any maximum of the density on a bond between two like atoms of a non-metal or metalloid to those atoms.", "The remaining notes are on the crystal's structure and ground state.", "The gap in r²SCAN is typically 20 to 30% too narrow, by our tests."], "structure": {"cell": {"a": 17.398, "b": 6.63, "c": 5.996}, "sites": [["Cs", "8c", 0.1149, 0.006, 0], ["N", "4a", 0, 0, 0.4942], ["N", "4b", 0.25, 0.024, 0.4532], ["O", "4b", 0.25, 0.1737, 0.324], ["O", "8c", -0.0011, 0.1593, 0.6081], ["O", "8c", 0.1874, 0.5505, 0.0157]], "relaxed_in": "r²SCAN", "starting_structure": "a calculated one from the Alexandria database"}, "values": {"mean_charges_e": {"Cs": 0.91, "N": 0.67, "O": -0.63}, "charges_of_unlike_sites_e": {"N1": 0.47, "N2": 0.88, "O1": -0.61, "O2": -0.68, "O3": -0.6}, "mean_basin_volumes_Å3": {"Cs": 36.0, "N": 8.9, "O": 16.3}}, "ground_state": {"method": "r²SCAN", "program": "our DFT code", "energy_above_hull_meV_per_atom": 10, "magnetic_order": "none"}, "run_times": {"this_property": ["Our DFT code, r²SCAN single point with Bader charges (18 atoms, 144 k-points): 60 s on 4 vCPUs (Intel Xeon)."]}}